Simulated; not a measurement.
{"formula": "La5Pd2Ga", "space_group": "I4/mcm", "property": "electric field gradients and quadrupole couplings", "method": {"name": "r²SCAN", "program": "our DFT code", "known_error": "In our tests on 74 crystals, 83 quadrupole couplings of various elements lay typically 10% from the measured ones, and within 25% four times in five, though small ones can be far off."}, "notes": ["The gradients are for atoms at rest. Vzz is the tensor's principal value of largest size. A coupling is the size of eQVzz/h, for the isotope's tabulated quadrupole moment Q (Stone, IAEA, INDC(NDS)-0833, 2021). A site's number counts its element's sites in the structure's order.", "The gradient at Pd is what is left of large parts that cancel. In our repeats of gradients over 0.3 × 10²¹ V/m² that passed our other checks, our DFT code's and VASP's sizes differed by over a quarter at 3 of 36 sites of Pd and 12 of 55 of Pt."], "caution": "Some of these results are doubtful; see the notes after them.", "values": {"sites": {"La1": {"Vzz_1e21_V_per_m2": -4.11, "asymmetry": 0.0, "isotope": "139La", "quadrupole_coupling_size_MHz": 20.5, "highest_NQR_line_MHz": 4.38}, "La2": {"Vzz_1e21_V_per_m2": 7.73, "asymmetry": 0.97, "isotope": "139La", "quadrupole_coupling_size_MHz": 38.5, "highest_NQR_line_MHz": 7.42}, "Pd": {"Vzz_1e21_V_per_m2": -6.12, "asymmetry": 0.05, "isotope": "105Pd", "quadrupole_coupling_size_MHz": 97.7, "highest_NQR_line_MHz": 29.3}, "Ga": {"Vzz_1e21_V_per_m2": -1.01, "asymmetry": 0.0, "Vzz_axis": "along c (towards a neighbouring La)", "isotope": "69Ga", "quadrupole_coupling_size_MHz": 4.19, "highest_NQR_line_MHz": 2.1}}}, "structure": {"cell": {"a": 8.162, "c": 13.677}, "sites": [["La", "4c", 0, 0, 0], ["La", "16l", 0.1622, 0.6622, 0.1451], ["Pd", "8h", 0.3702, 0.8702, 0], ["Ga", "4a", 0, 0, 0.25]], "relaxed_in": "r²SCAN", "starting_structure": "a calculated one from the Alexandria database"}, "ground_state": {"method": "r²SCAN", "program": "our DFT code", "energy_above_hull_meV_per_atom": 27, "magnetic_order": "none"}, "notes_on_the_results": {"notes": ["By Löwdin's projections, Ga's p orbital along the axis of Vzz holds 0.85 electrons, and the two across it 0.81 each on average. These counts move charge from anions to cations, so they compare only between sites with like neighbours, and to about 0.03 electron. In our tests an imbalance of under 0.2 electron followed the gradient poorly.", "At La1, La2 and Pd, a coarser mesh of k-points may change the gradient by up to a quarter, or by 0.04 × 10²¹ V/m² where it is small.", "Where the asymmetry is near 1, Vzz's sign and axis say little."]}, "run_times": {"this_property": ["Our DFT code, r²SCAN single point with electric field gradients (16 atoms, 432 k-points): 20 s on 16 vCPUs (AMD EPYC).", "Our DFT code, r²SCAN single point with electric field gradients (16 atoms, 200 k-points): 56 s on 4 vCPUs (Intel Xeon).", "Our DFT code, r²SCAN single point (16 atoms, 200 k-points): 97 s on 4 vCPUs (Intel Xeon).", "Together these used 16 vCPU-minutes."]}}